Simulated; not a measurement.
{"formula": "SmOF", "space_group": "R-3m", "property": "point defect", "of": {"defect": "F vacancy"}, "method": {"name": "DD-RSH-CAM supercell at one k-point, with the atoms held where r²SCAN left them after a search in PBEsol, and corrected for its size", "program": "VASP 6.6.1, with our DFT code for the band gap and the permittivities, and pydefect 0.10.1 for the correction", "known_error": "Seven anion vacancies' levels were 0.2 eV from measured ones on average."}, "notes": ["Charges from +1 to −3 were calculated, in a supercell of 66 atoms whose images lie 10.3 Å apart. There, at one mean-value k-point, away from Γ, VASP relaxed ten defect structures with PBEsol, and then, with r²SCAN, the best at each charge that the defect held. A relaxation stops, often at its first step in the second functional, once it is predicted to gain under 4 meV more in the first or 8 meV in the second, and that gain is counted. One that runs out of steps may have up to 50 meV left. The size correction (after Kumagai and Oba) uses a static permittivity of 11.7 to 12.7 by axis.", "VASP then ran DD-RSH-CAM on five of the defect's structures and on the perfect cell, with the atoms held. Those are the states that were stable in r²SCAN or might become so, and the hybrid hasn't tested any other charge. The valence-band top is the perfect cell's highest level, moved by r²SCAN's step from its k-point to the true top, and the gap of 8.0 eV is DD-RSH-CAM's by our DFT code. The 4f electrons of Sm are held in the core, so any band edge, level or trapping that they would bring is left out. DD-RSH-CAM's share of exact exchange falls from 100% at short range to 30% at long range, which is the inverse of the crystal's electronic permittivity, and is half way between at 0.3 Å.", "In our tests on nine oxides of Zn, Cd or main-group metals, DD-RSH-CAM's gap was always wider than the measured one, by 0.7 eV on average. So this gap may be too wide, and levels may lie nearer one edge or both than is given.", "The remaining notes are on the crystal's structure and ground state.", "Sm is calculated as trivalent, with its 4f electrons held in the core, so their moment and levels are left out. Its PAW file is pslibrary's, regenerated with an added f projector that was set by agreement with VASP.", "Sm's empty 4f level may really lie below the conduction band, and narrow the gap.", "The gap in r²SCAN is usually too narrow, unless a real 4f level lies inside it."], "caution": "Some of these results are doubtful; see the notes after them.", "structure": {"cell": {"a": 3.898, "c": 19.401}, "sites": [["Sm", "6c", 0, 0, 0.2419], ["O", "6c", 0, 0, 0.1215], ["F", "6c", 0, 0, 0.3697]], "relaxed_in": "r²SCAN", "starting_structure": "a calculated one from the Materials Project"}, "values": {"host_band_gap_eV": 8.0, "stable_charges": [1, 0, -1], "further_charges_may_be_stable": true, "transition_levels": [{"charges": "+1/0", "above_valence_band_eV": 6.11, "below_conduction_band_eV": 1.89}, {"charges": "0/-1", "above_valence_band_eV": 6.7, "below_conduction_band_eV": 1.3}]}, "ground_state": {"method": "r²SCAN", "program": "our DFT code", "energy_above_hull_meV_per_atom": 0, "magnetic_order_without_4f_moments": "none"}, "notes_on_the_results": {"notes": ["The study in r²SCAN has these doubts. A charge more negative than −1 would be unusual for this defect, and isn't counted. With the Fermi level at the conduction-band bottom, O on F's site and a distant vacancy of O together cost 0.8 eV less, so there this vacancy may turn into such a pair. Whether a charge more negative than −1 is stable isn't known, since that turns on an energy that this method can't give. The hybrid ran only on its structures, so a level beside a charge of −2 isn't settled here either.", "As the Fermi level rises through the gap, the defect's charge seems to go from +1 to 0, then −1, then −2, then −3. (+1/0) lies 6.11 eV above the valence-band top and 1.89 eV below the conduction-band bottom. (0/−1) lies 6.70 eV above the valence-band top and 1.30 eV below the conduction-band bottom. (−1/−2) isn't settled, and came out 7.06 eV above the valence-band top and 0.94 eV below the conduction-band bottom. (−2/−3) isn't settled, and came out 7.25 eV above the valence-band top and 0.75 eV below the conduction-band bottom.", "Counting from the valence-band top, the study from r²SCAN's energies, in HSE06's gap of 6.2 eV, has (+1/0) at 4.71 eV; (0/−1) at 5.45 eV; (−1/−2) at 5.89 eV; (−2/−3) at 6.09 eV. That puts (+1/0) 1.53 eV, (0/−1) 0.79 eV, (−1/−2) 0.35 eV and (−2/−3) 0.15 eV below HSE06's conduction-band bottom. Not all of that study's levels are settled.", "At a charge of +1, its 4 nearest Sm (at first 2.49 Å away) move about 0.1 Å outwards, its 3 nearest F (at first 2.66 Å away) move about 0.25 Å inwards, and its 3 nearest O (at first 2.79 Å away) move about 0.1 Å inwards. At a charge of 0, with one unpaired electron and 69% of the atoms' spin on four Sm, its 4 nearest Sm (at first 2.49 Å away) move by under 0.05 Å on average, its 3 nearest F (at first 2.66 Å away) move about 0.05 Å inwards, and its 3 nearest O (at first 2.79 Å away) move by under 0.05 Å on average. At a charge of −1, its 4 nearest Sm (at first 2.49 Å away) move about 0.1 Å inwards, its 3 nearest F (at first 2.66 Å away) move about 0.05 Å outwards, and its 3 nearest O (at first 2.79 Å away) move about 0.05 Å outwards. At a charge of −2, with one unpaired electron and 68% of the atoms' spin on six Sm, its 4 nearest Sm (at first 2.49 Å away) move about 0.15 Å inwards, its 3 nearest F (at first 2.66 Å away) move about 0.05 Å outwards, and its 3 nearest O (at first 2.79 Å away) move about 0.1 Å outwards. At a charge of −3, its 4 nearest Sm (at first 2.49 Å away) move about 0.15 Å inwards, its 3 nearest F (at first 2.66 Å away) move about 0.05 Å outwards, and its 3 nearest O (at first 2.79 Å away) move about 0.1 Å outwards.", "At a charge of −2 or −3 the defect has more electrons than its kind usually holds. The extra electrons may be trapped on the host's atoms beside it, and no run shows whether they would be lower if trapped far away."]}, "run_times": {"this_property": ["Our DFT code, r²SCAN DFPT permittivity and Born charges with their ground state (6 atoms, 108 k-points): 32 s on 4 vCPUs (AMD EPYC).", "Our DFT code, RPA@r²SCAN dielectric matrix at one q-point with its ground state (6 atoms, 4 k-points, 764 empty bands, 150 eV screening cutoff): 8 s on 4 vCPUs (Intel Xeon).", "Our DFT code, DD-RSH-CAM single point (6 atoms, 64 k-points): 12 s on 16 vCPUs (Intel Xeon).", "Our DFT code, DD-RSH-CAM's screened stand-in single point with band energies (6 atoms, 64 k-points, bands at 2 k-points): 35 s on 16 vCPUs (Intel Xeon).", "Our DFT code, r²SCAN single point (6 atoms, 108 k-points): 3 s on 4 vCPUs (Intel Xeon 6975P-C).", "Our DFT code, HSE06 single point with band energies (6 atoms, 64 k-points, bands at 2 k-points): 18 s on 16 vCPUs (Intel Xeon).", "Our DFT code, r²SCAN single point with band energies (6 atoms, 256 k-points, bands at 4 k-points): 9 s on 4 vCPUs (Intel Xeon Platinum 8259CL).", "Our DFT code, r²SCAN DFPT Γ-point phonons, permittivity and Born charges with their ground state (6 atoms, 108 k-points): 70 s on 4 vCPUs (AMD EPYC).", "pydefect, finite-size charge corrections, 15 runs: 2 to 3 s each on 4 vCPUs, summing to 33 s.", "Its runs, timed or not, include those on the perfect crystal, and the semilocal search for the defect's structures."]}}